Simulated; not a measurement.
{"formula": "Ca2ScWO6", "space_group": "P2_1/c", "property": "magnetic ground state among collinear orders", "method": {"name": "r²SCAN+U (U = 3 eV on W)", "program": "dft", "known_error": "On oxides and halides with a U in our tests, it told rightly whether a magnet has a net moment or is an antiferromagnet in 158 of 184, missed measured ordered moments by 0.3 μB on average, and gave an order to 10 of 11 that really have none. Its competing phases and elements may have used one too. Put on one zero, their energies agreed within 0.13 meV per atom in nine of ten, but about one magnetic run in fifty ended in another state."}, "notes": ["The moments are spins alone, and a site's is that within a sphere whose radius is about 0.4 of its atom's shortest bond. That holds only a third to three quarters of a 4d or 5d ion's spin.", "The values with spin–orbit coupling rest on a further run, with no atom moved and the spins started along c. All the others leave it out.", "The gap in r²SCAN+U may be too narrow, but a U on Mo or W can also open a gap in a crystal that is really a metal.", "The magnetic orders were compared without spin–orbit coupling, which is strong on W, and can change which is lowest.", "A U can give moments to a compound with one d electron that really has none, as it does the metal SrVO₃, and VO₂, whose ions really pair."], "caution": "Some of these results are doubtful; see the notes after them.", "structure": {"cell": {"a": 5.461, "b": 5.633, "c": 9.631, "beta": 125.2}, "sites": [["Ca", "4e", 0.2435, 0.0533, 0.752], ["Sc", "2a", 0, 0, 0], ["W", "2d", 0.5, 0, 0.5], ["O", "4e", 0.1674, 0.1874, 0.4554], ["O", "4e", 0.2552, 0.7044, 0.4486], ["O", "4e", 0.3504, 0.0324, 0.2556]], "relaxed_in": "r²SCAN+U (U = 3 eV on W)", "starting_structure": "a calculated one from the Alexandria database"}, "values": {"magnetic_order": "ferromagnetic", "kind_of_order_is_decided_in_this_method": false, "net_moment_μB_per_formula_unit": 1.0, "magnetisation_T": 0.096, "site_moments_μB": {"W": 0.43}, "with_spin_orbit": {"sizes_of_spin_moments_μB": {"W": 0.42}, "net_spin_moment_μB_per_formula_unit": 0.97}, "without_it_on_the_same_k_points": {"sizes_of_spin_moments_μB": {"W": 0.43}, "net_spin_moment_μB_per_formula_unit": 1.0}, "list_of_orders": [{"order": "spins opposed in all of the W–W pairs at 5.46 Å, none at 5.53 Å and none at 5.63 Å", "energy_meV_per_magnetic_atom": -0.1}, {"order": "parallel spins", "energy_meV_per_magnetic_atom": 0}, {"order": "spins opposed in none of the W–W pairs at 5.46 Å, 1/4 at 5.53 Å and half at 5.63 Å", "energy_meV_per_magnetic_atom": 0.0}, {"order": "spins opposed in all of the W–W pairs at 5.46 Å, all at 5.53 Å and none at 5.63 Å", "energy_meV_per_magnetic_atom": 0.4}]}, "ground_state": {"method": "r²SCAN+U", "program": "dft", "energy_above_hull_meV_per_atom": 18}, "notes_on_the_results": {"notes": ["By their coarse meshes of k-points, the list's energies can be several meV off.", "The lowest calculated mixture of competing phases rests on the fitted energy of W, with which that metal's compounds are usually off by 0.1 eV for each of its atoms, and seldom by over 0.3. Alloys and other metal-rich compounds of W are left out in r²SCAN+U, and one of them might lower the mixture.", "The magnetic order is undecided, since the lowest states are too close to rank with confidence. One of them has opposed spins and no net moment, and the values are for another.", "No state is clearly lower than this one, of those found from ten collinear starts. The list's distances and energies, per W, are from rougher runs with fewer k-points, on the structure relaxed from parallel spins. With the full k-points, and relaxed only where that promised a gain, the best other state lies 0.1 meV per W lower. That is so slight that parallel spins are shown by convention. The gap depends on the order: in r²SCAN+U and on the same k-points, another state, with opposed spins and no net moment, has a gap that is 0.32 eV wider. The list leaves out further states, from +1.2 up.", "The electrons with a U may settle in several states, and this is the lowest that a search found in this cell."]}}